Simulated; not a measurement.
{"formula": "Sc4N3", "space_group": "R-3m", "property": "surface energy and work function", "of": {"face": "(0 0 0 1)", "termination": "Sc, with N at 1.11 Å beneath it as cut"}, "method": {"name": "r²SCAN on a slab", "program": "dft", "known_error": "In our r²SCAN tests, work functions were 0.2 eV too low on average and up to 0.7 (37 faces of 16 crystals), and five elements' mean surface energies within 21% of measurement; compounds' are untested."}, "notes": ["The surface stress is rough: in our test on one face of a metal, it went from 0.8 to 1.9 N/m with the mesh and the thickness.", "The cut breaks 33.7 Sc–Sc (3.51 Å) bonds per nm², for the two new faces together.", "The slab is bare and stoichiometric. A learned potential (PET-OMat) chose its cut and starting positions, from which r²SCAN relaxed it. A reconstruction may have been missed, and no other thickness was tried."], "structure": {"cell": {"a": 3.207, "c": 31.526}, "sites": [["Sc", "6c", 0, 0, 0.1194], ["Sc", "6c", 0, 0, 0.3729], ["N", "3a", 0, 0, 0], ["N", "6c", 0, 0, 0.249]], "relaxed_in": "r²SCAN", "starting_structure": "a calculated one from the Alexandria database", "slab": {"atoms": 7, "thickness_A": 10.5, "surface_cell": {"a": 3.21, "b": 3.21, "gamma": 120.0}}}, "values": {"surface_energy_J_per_m2": 1.69, "work_function_eV": 4.71, "tensile_surface_stress_averaged_over_directions_N_per_m": 0.8, "outer_atoms_move_out_from_slab_middle_A": {"Sc": 0.01}}, "ground_state": {"method": "r²SCAN", "program": "dft", "energy_above_hull_meV_per_atom": 12, "magnetic_order": "none"}, "run_times": {"this_property": ["The learned potential PET-OMat, first guess at the structure, which DFT may not use (7 atoms): 8 s on 4 vCPUs (Intel Xeon).", "The learned potential PET-OMat, screening and relaxations of candidate slabs, 3 runs (at most 112 atoms): from 43 s (1 face) to 1.9 min (14 faces) on 16 vCPUs (AMD EPYC), summing to 3.6 min.", "r²SCAN relaxation in a fixed cell (7 atoms, 144 k-points, cell with vacuum, 5 steps): 6 s on 4 vCPUs (AMD EPYC 9R45).", "r²SCAN single point, 2 runs (7 atoms): 8 s (289 k-points, cell with vacuum) and 27 s (2,023 k-points) on 4 vCPUs (Intel Xeon 6975P-C).", "r²SCAN relaxation in a fixed cell, 2 runs (28 atoms, 48 k-points, cell with vacuum): 47 s (7 steps) and 2.0 min (6 steps) on 16 vCPUs.", "r²SCAN single point, 2 runs (28 atoms, 102 k-points, cell with vacuum): 45 to 56 s each on 16 vCPUs (AMD EPYC).", "r²SCAN single point, 2 runs (7 atoms, 2,448 k-points): 91 s each on 4 vCPUs (AMD EPYC).", "Together these used 2.4 vCPU-hours.", "These runs were for 3 cuts of its faces together."]}}